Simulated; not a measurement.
{"film": "amorphous In–Zn oxide (In:Zn = 2:1)", "defect": "one added H", "series": "Added H atoms in amorphous In–Zn oxide (In:Zn = 2:1), from site to site", "method": "Plane-wave PAW DFT in our DFT code, at the one k-point (¼, ¼, ¼) and at the film's own fixed lattice. r²SCAN found the structures, with the middle of a smooth cutoff at 330 eV in the searches and then at 540 eV. HSE06, DD-PBE0 and HISS are single points at those structures, at 510 eV. DD-PBE0 has 1/ε∞ = 0.246 of exact exchange, by the film's calculated ε∞, and HISS is a double range-separated hybrid. An even number of electrons was relaxed without spin, and then tested for a lower magnetic state in r²SCAN, but in the hybrids only at saddles with a narrow gap. \"HSE06, relaxed\" is no single point, but has each structure converged again in HSE06. At each charge DFT relaxed starting structures about the site, and for a full shell that stayed there a learned potential proposed more. The lowest form at the site was taken, which needn't be the lowest in the cell. Where hops were searched, it then settled, step by step, into any lower minimum that it reaches with its electrons kept, either over less than 0.2 eV or, if that minimum is no hop away, by a way no higher than its lowest hop. Values are for the settled form unless they say otherwise. H was searched throughout one sphere, of radius 3.5 Å about an O, so its forms lie at different places. At +1 it's a hydroxyl. At −1 it was searched as H⁻ on metal, and separately as a hydroxyl beside two electrons that metals trap within 4.2 Å of the H, and a level takes the lower of those in each method unless it says otherwise. That second search mostly began by drawing two metals together as the O between them made way. It had no learned potential, hops or settling, so how fast its form arises is unknown, and charge 0 wasn't started from it. A hop moves an O or H by over 1.5 Å to another site, or changes what an H is bonded to. It keeps any trapped electrons at every minimum and saddle on its way, and in r²SCAN has a barrier back of at least 0.15 eV. Its barrier is r²SCAN's highest saddle over the start, with no zero-point energy or correction for images. Where it has several, those within 0.1 eV of that one were tested too, and some lower ones, as where its prefactor is large. Its rate adds the waiting time over any of them that lengthens the wait by a quarter or more in some method. An untested one may still be the slowest. A rate is along that one way, and counts no time in any minimum but the start. A hop's end may fall further. A single hop may be undone, so these aren't the activation energies of diffusion. Climbing-image nudged elastic bands (NEBs) ran towards the likeliest neighbouring minima. A saddle was sought at each hump, and any that converged was relaxed down both sides, until saddles, or NEBs with no hump, joined the two ends, or a few rounds had run. The lowest hops found are given, with each sort of end in turn. Rates are from harmonic transition-state theory with quantum modes and no thermal expansion, times Skodje and Truhlar's tunnelling factor for a parabolic barrier. A prefactor is one saddle's rate divided by exp(−barrier/kT), so it includes the zero-point energy, which the barrier leaves out. Every method's rate has r²SCAN's prefactor, in which any other mode within 15 cm⁻¹ of zero counts as 15. The modes are the whole cell's, at the lower cutoff. Structures and charges are r²SCAN's. In, Ga and Zn count as bonded to O within 2.65, 2.35 and 2.5 Å, and to H within 2.45, 2.2 and 2.25. A bond to O is broken or made if it passes that by 0.15 Å on both sides. Coordinates are in Å from the O, the vacant site, the H or the middle of two H.", "film's_making": "The film is modelled by 8 cubic, periodic and stoichiometric cells of 168 atoms, with no surface and no hydrogen of their own. A learned potential cooled each from a melt, at 30 K/ps from 1,900 to 700 K, at no pressure. Most compositions were cooled more slowly, but those like this one then tend to crystallise. r²SCAN relaxed the cells to zero pressure, though a cube keeps a shear stress of about 1 GPa, and aged them: it put a vacancy (neutral, and +2) or a proton at each O, or a hydride beside each metal atom, relaxed, undid that and relaxed again, and kept any form that was over 0.04 eV lower with no O–O or metal–metal bond. A wider search can still find lower ones. A sputtered or ALD film isn't made so, and its structure may differ.", "known_errors": "At 34 sites r²SCAN's search was repeated with twice the effort and another seed. Of their 50 lowest barriers, 37 stayed within 0.05 eV. The rest moved by a median of 24%, and three several-fold, mostly as the defect began in another form. At the full cutoff and with opposite finite differences, 12 hops' r²SCAN prefactors moved by 0.08 of a decade (root mean square; 20%), but the harmonic approximation itself wasn't tested. Converged again in cells eight times as large, in r²SCAN at the lower cutoff, 61 barriers moved by 0.10 eV (root mean square; 12% of their mean), and most where the defect rearranges the film widely. Nine more had saddles whose filled level lay over r²SCAN's conduction edge or within 0.3 eV of it, and at least four of those ionised. Even with their electrons kept at the defect, the nine fell by 25% on average (17% in HSE06 at those structures), and two by over 75%. At the same structures, 31 r²SCAN barriers differed in VASP by 0.05 eV (root mean square; 6%). Against the RPA at the same structures, 36 barriers of defects with H were on average 12% lower in r²SCAN, and 7 to 8% in HSE06 and DD-PBE0, while HISS's scattered by 12%. For 24 of bare vacancies, the root mean square difference was 5% in HSE06 and DD-PBE0, 10% in r²SCAN and 14% in HISS. ", "lab_check": "We found no measurement of single hops in a film, or of H⁻'s, so only H⁺'s long-range diffusion was tested. For H⁺ in crystalline In₂O₃, HSE06's diffusivity at 450 °C was 6 times the measured one, within our bar of 30 times, but its activation energy was 44% (0.21 eV) too high, which misses our bar of 25%. In amorphous InGaZnO₄, HSE06's diffusivity (a geometric mean of eight cells) was off from four measured ones by a factor of 12 (from the logarithms' root mean square), within the bar of 30, being about 12 times too low at 100 °C and 19 times too high at 400. Its activation energy was 54% (0.44 eV) over the slope through those four, which misses the bar of 25%, and the other methods' were 46 to 68% over. The search was widened after the first comparison, in which HSE06 had a factor of 14 and 61%. The four are from one study, by way of a later paper's figure, of films rich in H whose ratio we took to be 1:1:1, and don't lie on one line: deuterium's slope up to 200 °C is 0.89 eV, and H's from 300 °C is 1.29. In crystalline ZnO, where we set no bar as measured slopes disagree, HSE06's diffusivity at 300 °C was about 85 times two measured ones, which traps may lower. Models of films' anneals and transistors' drift that were built on like calculations have missed their tests against measurements.", "cell": {"atoms": "In48 Zn24 O96", "side_Å": 13.02, "film's_density_g/cm³": 6.48}, "site": "cell 4, site 144, an O that was chosen at random, apart from its cell's others", "charges": [{"charge": "+1", "start": {"hydrogen_is": "a hydroxyl", "hydrogen": [{"nearest_O_Å": 1.018, "next_O_Å": 1.58, "between_those_O_Å": 2.59, "nearest_O's_metals": "In at 2.13 Å (5 O), Zn at 2.25 Å (4 O), In at 2.28 Å (6 O)", "Bader_charge_e": 0.62}]}, "search": "29 relaxations at neighbouring places, 37 NEBs and 48 saddles", "hops": [{"hop": "the proton moves to another O", "saddles_on_the_way": 3, "at_the_highest": "H turns on its O", "H_moves_Å": [2.96], "film's_change": {"furthest_move": "O by 0.41 Å"}, "saddle": {"its_unstable_mode_moves_most": "H", "hydrogen": [{"nearest_O_Å": 0.964, "next_O_Å": 2.46, "between_those_O_Å": 2.9, "nearest_O's_metals": "Zn at 2.16 Å (5 O), In at 2.20 Å (5 O), In at 2.38 Å (5 O)", "Bader_charge_e": 0.55}], "atoms_within_3.5_Å_of_the_moving_H_xyz": "H 0.00 0.00 0.00; O -0.84 -0.34 -0.34; Zn -1.65 0.13 1.61; O 0.29 -0.88 2.28; In -0.45 -0.47 -2.50; In 1.52 -1.85 1.02; O 2.49 -0.97 -0.61; O 0.73 1.30 -2.45; O -0.54 1.60 2.33; Zn 1.30 0.73 2.78; In -2.48 -2.07 -0.30; O 0.51 -3.20 -0.10; In 2.69 0.86 -1.64; O -2.32 1.57 -1.83; O -1.48 -2.38 -2.07", "imaginary_wavenumber_cm⁻¹": 275}, "end": {"hydrogen_is": "a hydroxyl", "hydrogen": [{"nearest_O_Å": 0.99, "next_O_Å": 1.78, "between_those_O_Å": 2.76, "nearest_O's_metals": "Zn at 2.08 Å (5 O), In at 2.19 Å (5 O), In at 2.30 Å (5 O)", "Bader_charge_e": 0.58}]}, "end_over_the_start_eV": {"r²SCAN": 0.54, "HSE06": 0.68, "DD-PBE0": 0.67, "HISS": 0.84, "HSE06, relaxed": 0.65}, "barrier_eV": {"r²SCAN": 0.83, "HSE06": 0.94, "DD-PBE0": 0.93, "HISS": 1.04, "HSE06, relaxed": 0.93}, "barrier's_range_across_methods": {"eV": 0.21, "percent_of_their_mean": 22}, "zero-point_change_eV": -0.06, "rates": {"100 °C": {"prefactor_THz": 47.0, "log10_of_the_rate_per_second": {"r²SCAN": 2.5, "HSE06": 1.0, "DD-PBE0": 1.1, "HISS": -0.3, "HSE06, relaxed": 1.1}, "range_in_decades": 2.8, "H's_rate_over_D's": 1.2}, "250 °C": {"prefactor_THz": 44.0, "log10_of_the_rate_per_second": {"r²SCAN": 5.7, "HSE06": 4.6, "DD-PBE0": 4.7, "HISS": 3.7, "HSE06, relaxed": 4.7}, "range_in_decades": 2.0, "H's_rate_over_D's": 1.1}, "400 °C": {"prefactor_THz": 45.0, "log10_of_the_rate_per_second": {"r²SCAN": 7.5, "HSE06": 6.6, "DD-PBE0": 6.7, "HISS": 5.9, "HSE06, relaxed": 6.7}, "range_in_decades": 1.6, "H's_rate_over_D's": 1.1}}}, {"hop": "the proton moves to another O", "saddles_on_the_way": 2, "H_moves_Å": [3.09], "film's_change": {"furthest_move": "O by 0.60 Å", "move_over_0.5_Å": "1 O", "bonds_made": "1 In–O"}, "saddle": {"its_unstable_mode_moves_most": "H", "hydrogen": [{"nearest_O_Å": 1.152, "next_O_Å": 1.35, "between_those_O_Å": 2.49, "nearest_O's_metals": "Zn at 2.06 Å (4 O), In at 2.16 Å (5 O), In at 2.32 Å (6 O)", "Bader_charge_e": 0.6}], "atoms_within_3.5_Å_of_the_moving_H_xyz": "H 0.00 0.00 0.00; O -0.48 -0.93 0.49; O 0.77 1.02 -0.41; In 1.54 -1.55 0.95; In -0.31 2.46 0.61; O -2.14 1.81 0.04; O -0.06 1.41 2.43; Zn 0.79 1.37 -2.34; Zn -1.40 -2.45 -0.56; In -1.09 -0.50 2.68; In -2.52 0.50 -1.53; O 2.38 -2.05 -0.88; O 1.10 -0.97 2.94; O -0.91 0.75 -3.07; O 3.25 -0.21 0.98; O 2.01 -0.13 -2.75; O -2.40 -1.52 -1.90", "imaginary_wavenumber_cm⁻¹": 706}, "end": {"hydrogen_is": "a hydroxyl", "hydrogen": [{"nearest_O_Å": 0.974, "next_O_Å": 2.07, "between_those_O_Å": 2.96, "nearest_O's_metals": "Zn at 2.12 Å (4 O), In at 2.24 Å (5 O), In at 2.30 Å (6 O)", "Bader_charge_e": 0.57}]}, "end_over_the_start_eV": {"r²SCAN": 0.3, "HSE06": 0.4, "DD-PBE0": 0.4, "HISS": 0.47, "HSE06, relaxed": 0.39}, "barrier_eV": {"r²SCAN": 0.9, "HSE06": 0.94, "DD-PBE0": 0.94, "HISS": 0.99, "HSE06, relaxed": 0.94}, "barrier's_range_across_methods": {"eV": 0.09, "percent_of_their_mean": 10}, "zero-point_change_eV": -0.1, "rates": {"100 °C": {"prefactor_THz": 90.0, "log10_of_the_rate_per_second": {"r²SCAN": 1.9, "HSE06": 1.3, "DD-PBE0": 1.2, "HISS": 0.6, "HSE06, relaxed": 1.3}, "range_in_decades": 1.3, "H's_rate_over_D's": 3.2}, "250 °C": {"prefactor_THz": 36.0, "log10_of_the_rate_per_second": {"r²SCAN": 4.9, "HSE06": 4.5, "DD-PBE0": 4.5, "HISS": 4.0, "HSE06, relaxed": 4.5}, "range_in_decades": 0.9, "H's_rate_over_D's": 2.3}, "400 °C": {"prefactor_THz": 23.0, "log10_of_the_rate_per_second": {"r²SCAN": 6.7, "HSE06": 6.3, "DD-PBE0": 6.3, "HISS": 5.9, "HSE06, relaxed": 6.4}, "range_in_decades": 0.7, "H's_rate_over_D's": 1.9}}}, {"hop": "the proton moves to another O", "saddles_on_the_way": 1, "H_moves_Å": [1.63], "film's_change": {"furthest_move": "O by 0.99 Å", "move_over_0.5_Å": "2 O", "bonds_broken": "1 In–O", "bonds_made": "1 In–O"}, "saddle": {"its_unstable_mode_moves_most": "H", "hydrogen": [{"nearest_O_Å": 1.167, "next_O_Å": 1.32, "between_those_O_Å": 2.41, "nearest_O's_metals": "Zn at 2.13 Å (5 O), In at 2.15 Å (5 O), In at 2.22 Å (5 O)", "Bader_charge_e": 0.61}], "atoms_within_3.5_Å_of_the_moving_H_xyz": "H 0.00 0.00 0.00; O -0.43 0.21 1.06; O -0.11 0.01 -1.32; In -1.94 0.73 -0.38; Zn 0.76 -1.33 1.94; O 1.44 -2.15 0.17; In 1.39 1.43 -2.11; O 2.09 2.08 -0.19; In 1.68 1.99 1.86; In 1.67 -2.01 -1.97; O 1.72 0.15 2.82; In -1.41 1.07 2.86; In -0.36 -3.38 0.18; O -0.84 -2.52 2.14; Zn -0.90 -0.43 -3.31", "imaginary_wavenumber_cm⁻¹": 1014}, "end": {"hydrogen_is": "a hydroxyl", "hydrogen": [{"nearest_O_Å": 0.973, "next_O_Å": 2.23, "between_those_O_Å": 2.74, "nearest_O's_metals": "In at 2.16 Å (5 O), In at 2.18 Å (5 O), Zn at 2.23 Å (5 O)", "Bader_charge_e": 0.58}]}, "end_over_the_start_eV": {"r²SCAN": 0.74, "HSE06": 0.82, "DD-PBE0": 0.82, "HISS": 0.88, "HSE06, relaxed": 0.81}, "barrier_eV": {"r²SCAN": 0.96, "HSE06": 1.01, "DD-PBE0": 1.02, "HISS": 1.08, "HSE06, relaxed": 1.0}, "barrier's_range_across_methods": {"eV": 0.13, "percent_of_their_mean": 13}, "zero-point_change_eV": -0.12, "rates": {"100 °C": {"prefactor_THz": 810.0, "log10_of_the_rate_per_second": {"r²SCAN": 2.0, "HSE06": 1.3, "DD-PBE0": 1.2, "HISS": 0.3, "HSE06, relaxed": 1.4}, "range_in_decades": 1.7, "H's_rate_over_D's": 4.0}, "250 °C": {"prefactor_THz": 260.0, "log10_of_the_rate_per_second": {"r²SCAN": 5.2, "HSE06": 4.7, "DD-PBE0": 4.6, "HISS": 4.0, "HSE06, relaxed": 4.8}, "range_in_decades": 1.2, "H's_rate_over_D's": 2.6}, "400 °C": {"prefactor_THz": 150.0, "log10_of_the_rate_per_second": {"r²SCAN": 7.0, "HSE06": 6.6, "DD-PBE0": 6.6, "HISS": 6.1, "HSE06, relaxed": 6.7}, "range_in_decades": 1.0, "H's_rate_over_D's": 2.1}}}], "notes": ["It also shifts to and from a neighbouring place, over less than 0.2 eV and with too low a barrier back to count as a hop."]}, {"charge": "−1", "start": {"hydrogen_is": "H on metal", "hydrogen": [{"nearest_O_Å": 2.722, "its_metals": "In at 1.84 Å (5 O), In at 1.96 Å (5 O)", "Bader_charge_e": -0.44}]}, "search": "22 relaxations at neighbouring places, 12 NEBs and 22 saddles", "ionising": "It can give electrons to the conduction band, as it becomes a hydroxyl. In r²SCAN the lowest such way found has its top 1.02 eV over the start. That is only an upper bound, and has no rate, since the band lies well over its true edge at this k-point. That way is lower than any hop that was found at this charge, so in r²SCAN it would probably ionise first.", "hops": [{"hop": "H moves among the metals", "saddles_on_the_way": 1, "H_moves_Å": [3.09], "film's_change": {"furthest_move": "O by 1.38 Å", "move_over_0.5_Å": "2 O and 1 In", "bonds_broken": "2 In–O and 1 Zn–O", "bonds_made": "2 In–O and 2 Zn–O"}, "saddle": {"its_unstable_mode_moves_most": "H", "hydrogen": [{"nearest_O_Å": 2.316, "its_metals": "In at 1.94 Å (5 O), In at 2.34 Å (5 O)", "Bader_charge_e": -0.4}], "atoms_within_3.5_Å_of_the_moving_H_xyz": "H 0.00 0.00 0.00; In 0.68 -0.38 1.78; O 2.05 -1.05 0.23; In 0.90 -1.64 -1.40; O -1.57 0.20 1.78; Zn -1.96 -1.40 0.67; O 1.69 1.24 -1.52; O -0.49 -2.64 -0.04; Zn 0.39 2.61 -1.16; O -1.34 1.96 -1.72; O -2.78 -0.45 -0.83; In -2.77 1.50 -0.05; In 3.02 0.96 0.02; O 1.07 3.12 0.68; O 2.64 0.83 2.11", "imaginary_wavenumber_cm⁻¹": 233}, "end": {"hydrogen_is": "H on metal", "hydrogen": [{"nearest_O_Å": 2.35, "its_metals": "In at 1.76 Å (4 O), Zn at 2.16 Å (4 O)", "Bader_charge_e": -0.39}]}, "end_over_the_start_eV": {"r²SCAN": 1.04, "HSE06": 1.05, "DD-PBE0": 1.05, "HISS": 1.13}, "barrier_eV": {"r²SCAN": 1.75, "HSE06": 1.76, "DD-PBE0": 1.77, "HISS": 1.92, "HSE06, relaxed": 1.74}, "barrier's_range_across_methods": {"eV": 0.18, "percent_of_their_mean": 10}, "zero-point_change_eV": -0.05, "rates": {"100 °C": {"prefactor_THz": 230.0, "log10_of_the_rate_per_second": {"HSE06": -9.5, "DD-PBE0": -9.5, "HISS": -11.5, "HSE06, relaxed": -9.2}, "range_in_decades": 2.4, "H's_rate_over_D's": 1.5}, "250 °C": {"prefactor_THz": 190.0, "log10_of_the_rate_per_second": {"HSE06": -2.7, "DD-PBE0": -2.8, "HISS": -4.2, "HSE06, relaxed": -2.5}, "range_in_decades": 1.7, "H's_rate_over_D's": 1.3}, "400 °C": {"prefactor_THz": 170.0, "log10_of_the_rate_per_second": {"HSE06": 1.0, "DD-PBE0": 1.0, "HISS": -0.1, "HSE06, relaxed": 1.2}, "range_in_decades": 1.3, "H's_rate_over_D's": 1.3}}, "notes": ["At the saddle, in r²SCAN, the highest filled level lies over the conduction edge or within 0.3 eV of it, so in a larger cell the band may take its electrons.", "At the end, relaxing in HSE06 led to another structure, with a move of 0.9 Å, so that has no value."]}, {"hop": "from H on metal to a hydroxyl", "saddles_on_the_way": 1, "H_moves_Å": [2.63], "film's_change": {"furthest_move": "In by 1.47 Å", "move_over_0.5_Å": "1 In", "bonds_broken": "2 In–O", "bonds_made": "1 In–O"}, "saddle": {"its_unstable_mode_moves_most": "H", "hydrogen": [{"nearest_O_Å": 1.512, "its_metals": "In at 1.76 Å (3 O), Zn at 2.03 Å (4 O), In at 2.41 Å (6 O)", "Bader_charge_e": -0.1}], "atoms_within_3.5_Å_of_the_moving_H_xyz": "H 0.00 0.00 0.00; O -1.06 -0.56 -0.93; In 0.59 1.64 0.30; Zn 0.06 -2.01 -0.30; In -2.15 -0.35 1.03; O 2.20 1.26 -1.05; O -2.15 1.72 0.31; O 1.89 -2.04 0.18; O -1.15 -2.33 1.34; O -1.16 0.50 2.76; O 1.06 -1.47 -2.63; In 2.75 -0.91 -1.42; In -0.90 -0.39 -3.08; In 2.57 -0.91 1.85; O 0.11 3.30 -0.98", "imaginary_wavenumber_cm⁻¹": 1076}, "end": {"hydrogen_is": "a hydroxyl", "hydrogen": [{"nearest_O_Å": 0.975, "next_O_Å": 2.26, "between_those_O_Å": 3.12, "nearest_O's_metals": "Zn at 1.99 Å (5 O), In at 2.30 Å (6 O), In at 2.35 Å (6 O)", "Bader_charge_e": 0.58}], "trapped_electrons": {"of_the_highest_filled_level": "In with 3 O has 21% (and gains 0.76 e), In with 5 O has 11% (and gains 0.34 e)", "closest_of_those_metals": "In–In at 2.69 Å, against 3.63 in the perfect film"}}, "end_over_the_start_eV": {"r²SCAN": 0.49, "HSE06": 0.36, "DD-PBE0": 0.38, "HISS": 0.51, "HSE06, relaxed": 0.36}, "barrier_eV": {"r²SCAN": 1.97, "HSE06": 2.01, "DD-PBE0": 2.02, "HISS": 2.22, "HSE06, relaxed": 1.97}, "barrier's_range_across_methods": {"eV": 0.25, "percent_of_their_mean": 12}, "zero-point_change_eV": -0.04, "rates": {"100 °C": {"prefactor_THz": 590.0, "log10_of_the_rate_per_second": {"HSE06": -12.3, "DD-PBE0": -12.5, "HISS": -15.2, "HSE06, relaxed": -11.9}, "range_in_decades": 3.3, "H's_rate_over_D's": 2.4}, "250 °C": {"prefactor_THz": 340.0, "log10_of_the_rate_per_second": {"HSE06": -4.8, "DD-PBE0": -4.9, "HISS": -6.8, "HSE06, relaxed": -4.5}, "range_in_decades": 2.4, "H's_rate_over_D's": 1.8}, "400 °C": {"prefactor_THz": 280.0, "log10_of_the_rate_per_second": {"HSE06": -0.6, "DD-PBE0": -0.7, "HISS": -2.2, "HSE06, relaxed": -0.3}, "range_in_decades": 1.8, "H's_rate_over_D's": 1.6}}, "notes": ["At the saddle, in r²SCAN, the highest filled level lies over the conduction edge or within 0.3 eV of it, so in a larger cell the band may take its electrons.", "At the end, in r²SCAN, the highest filled level lies over the conduction edge or within 0.3 eV of it, so in a larger cell the band may take its electrons."]}]}], "note_on_the_runs": "A run of rough relaxations has up to four, with the time of all and the steps of the longest.", "run_times": ["rough r²SCAN relaxations of a search, in our DFT code, 3 runs (169 atoms): 344 to 368 s each on 4 vCPUs (AMD EPYC).", "rough r²SCAN relaxations of a search, in our DFT code, 12 runs (169 atoms): 54 to 371 s each on 8 vCPUs (AMD EPYC).", "rough r²SCAN bands, with their saddles and descents, in our DFT code, 49 runs (169 atoms): 145 to 1,626 s each on 8 vCPUs (AMD EPYC, Intel Xeon).", "r²SCAN saddle search and single point, in our DFT code, 6 runs (169 atoms): 240 to 401 s each on 8 vCPUs (AMD EPYC).", "single points in HSE06, DD-PBE0, HISS, with the search for lower states, in our DFT code, 8 runs (169 atoms): 39 to 109 s each on one H200.", "HSE06 saddle search and single point, in our DFT code, 3 runs (169 atoms): 32 to 34 s each on one H200.", "r²SCAN relaxation and single point, in our DFT code, 5 runs (169 atoms): 208 to 249 s each on 8 vCPUs (AMD EPYC).", "HSE06 relaxation and single point, in our DFT code, 5 runs (169 atoms): 21 to 30 s each on one H200.", "the whole cell's rough r²SCAN force constants, by finite differences, in our DFT code, 2 runs (169 atoms): 211 to 218 s each on one H100.", "the whole cell's rough r²SCAN force constants, by finite differences, in our DFT code, 5 runs (169 atoms): 188 to 211 s each on one H200.", "single points in HSE06, DD-PBE0, HISS, with the search for lower states, in our DFT code, 2 runs (169 atoms): 46 to 52 s each on one H100.", "HSE06 saddle search and single point, in our DFT code, 2 runs (169 atoms): 34 to 55 s each on one H100."]}